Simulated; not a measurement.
{"formula": "BaZnGeSe4", "space_group": "Ama2", "property": "surface energy and band edges", "of": {"face": "(1 0 0)", "termination": "half a plane of Ba, with Se at 0.98 Å beneath it as cut"}, "method": {"name": "r²SCAN+rVV10 on a slab, with HSE06 for the band edges that are marked so", "program": "dft", "known_error": "In our tests on ten faces, ionisation energies were on average 0.4 eV off in HSE06 and 0.8 in r²SCAN, and up to 1.1 and 1.7 too low (MgO), and seven faces' affinities 0.3 and 0.4 eV off on average, and up to 0.9 and 1.2; the surface energy is untested."}, "notes": ["The cut leaves half of one plane on each side, and a face that ends in a whole plane can have very different values.", "The cut breaks 11.3 Ba–Se (3.35 to 3.38 Å) bonds per nm², for the two new faces together.", "The slab is bare and stoichiometric. A learned potential (PET-OMat) chose its cut and starting positions, from which r²SCAN+rVV10 relaxed it, with its middle held. A reconstruction may have been missed.", "The remaining notes are on the crystal's structure and ground state.", "The gap in r²SCAN+rVV10 is typically 20 to 30% too narrow, by our tests."], "structure": {"cell": {"a": 11.321, "b": 11.262, "c": 6.266}, "sites": [["Ba", "4a", 0, 0, 0], ["Zn", "4b", 0.25, 0.2455, 0.4927], ["Ge", "4b", 0.25, 0.2602, 0.9944], ["Se", "4b", 0.25, 0.0908, 0.7664], ["Se", "4b", 0.25, 0.4178, 0.7475], ["Se", "8c", 0.0867, 0.2548, 0.2306]], "relaxed_in": "r²SCAN+rVV10", "starting_structure": "a calculated one from the Open Quantum Materials Database", "slab": {"atoms": 56, "thickness_A": 22.6, "surface_cell": {"a": 6.27, "b": 11.26, "gamma": 90.0}}}, "values": {"surface_energy_J_per_m2": 0.56, "ionisation_energy_eV": 4.27, "electron_affinity_eV": 2.45, "ionisation_energy_hse06_eV": 4.57, "electron_affinity_hse06_eV": 2.14, "gap_at_face_eV": 1.82, "tensile_surface_stress_averaged_over_directions_N_per_m": -0.1, "outer_atoms_move_out_from_slab_middle_A": {"Ba": -0.53}}, "ground_state": {"method": "r²SCAN+rVV10", "program": "dft", "energy_above_hull_meV_per_atom": 0, "magnetic_order": "none"}, "run_times": {"this_property": ["The learned potential PET-OMat, first guess at the structure, which DFT may not use (14 atoms): 13 s on 4 vCPUs (Intel Xeon).", "The learned potential PET-OMat, screening and relaxations of candidate slabs, 3 runs (at most 128 atoms): from 49 s (1 face) to 4.6 min (12 faces) on 16 vCPUs, summing to 6.8 min.", "r²SCAN+rVV10 relaxation in a fixed cell (42 atoms, 6 k-points, cell with vacuum, 5 steps): 65 s on 16 vCPUs (AMD EPYC).", "r²SCAN+rVV10 single point (42 atoms, 8 k-points, cell with vacuum): 40 s on 16 vCPUs (AMD EPYC).", "r²SCAN+rVV10 single point, 2 runs: 63 s (28 atoms, 20 k-points) and 87 s (14 atoms, 56 k-points) on 4 vCPUs (Intel Xeon).", "r²SCAN+rVV10 relaxation in a fixed cell, 7 runs (cell with vacuum): from 38 s (28 atoms, 6 k-points, 5 steps) to 2.2 min (70 atoms, 6 k-points, 4 steps) on 16 vCPUs (Intel Xeon), summing to 10 min.", "r²SCAN+rVV10 single point, 9 runs: from 18 s (28 atoms, 8 k-points, cell with vacuum) to 2.4 min (70 atoms, 8 k-points, cell with vacuum) on 16 vCPUs (Intel Xeon), summing to 8.6 min.", "r²SCAN+rVV10 single point, 5 runs: from 61 s (14 atoms, 40 k-points) to 93 s (14 atoms, 90 k-points) on 4 vCPUs (Intel Xeon), summing to 6.5 min.", "r²SCAN+rVV10 single point with band energies, 4 runs (cell with vacuum): from 2.5 min (42 atoms, 15 k-points, bands at 14 k-points) to 4.5 min (70 atoms, 8 k-points, bands at 14 k-points) on 16 vCPUs, summing to 13 min.", "r²SCAN+rVV10 single point with band energies, 2 runs (14 atoms, 24 k-points, bands at 1 k-point): 28 to 29 s each on 4 vCPUs (Intel Xeon).", "HSE06 single point with band energies (14 atoms, 24 k-points, bands at 1 k-point): 46 s on 16 vCPUs (Intel Xeon).", "HSE06 single point, 4 runs (cell with vacuum): from 55 s (28 atoms, 4 k-points) to 3.8 min (28 atoms, 6 k-points) on 16 vCPUs, summing to 10 min.", "Together these used 14 vCPU-hours.", "These runs were for 4 cuts of its faces together."]}}